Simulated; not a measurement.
{"formula": "MoGe2", "space_group": "Pnma", "property": "dilute substitutional solute", "of": {"solute": "As"}, "method": {"name": "r²SCAN supercell, relaxed in a fixed cell and corrected for its strain", "program": "dft", "known_error": "In pure non-magnetic metals, plain r²SCAN missed 22 measured heats of solution by 0.13 eV on average and up to 0.5, 32 changes of volume by 0.6 Å³ and up to 3.8, with transition metals' the worst, and 18 bindings with a vacancy by 0.07 eV and up to 0.2, and all three heats at saturation were 0.3 to 0.7 eV too high; no compound was checked."}, "notes": ["One atom of As took the place of one of Ge or Mo in a supercell of 48 atoms that repeats every 9.4 Å, and the atoms were relaxed in the fixed cell. Each of three unlike sites was calculated.", "An element's sites are numbered in the order in which the structure lists them."], "caution": "Some of these results are doubtful; see the notes after them.", "structure": {"cell": {"a": 6.349, "b": 3.462, "c": 8.575}, "sites": [["Mo", "4c", 0.2498, 0.25, 0.1711], ["Ge", "4c", 0.0632, 0.25, 0.8685], ["Ge", "4c", 0.1352, 0.25, 0.4597]], "relaxed_in": "r²SCAN", "starting_structure": "a measured one from the Crystallography Open Database"}, "values": {"replaces": "Ge", "site": ["Ge", "4c", 0.0632, 0.25, 0.8685], "heat_of_solution_from_its_element_eV": -0.2, "chemical_potential_of_the_replaced_atom_for_that_heat_from_its_element_eV": -0.14, "heat_of_solution_at_saturation_eV": 0.14, "change_of_volume_Å3_per_solute_atom": 0.4}, "ground_state": {"method": "r²SCAN", "program": "dft", "energy_above_hull_meV_per_atom": 0, "magnetic_order": "none"}, "notes_on_the_results": {"notes": ["Its heat of solution on Ge1 is −0.20 eV, counted from black As (space group Cmce, not its usual form), so dissolving it gives off heat. That is for the growth of the host that favours the solute most, with a chemical potential, counted from the element at 0 K, of −0.14 eV for Ge, in equilibrium with solid Mo₃Ge from the Materials Project. The heat would be −0.12 eV on Ge2 and 3.76 eV on Mo, in the growth that favours each. So those differences needn't be site preferences. The As prefers the site of Ge1 to that of Mo by 4.23 eV where the host is grown poorest in Ge, and the site of Ge1 to that of Mo by 3.83 eV where it is poorest in Mo. At saturation the heat on Ge1 is 0.14 eV, with chemical potentials, counted from the elements at 0 K, of −0.21 eV for As and 0.00 eV for Ge, in equilibrium with elemental Ge and solid Mo₂As₃ from the Materials Project. The higher the heat at saturation, the less dissolves.", "With the As on Ge1, relaxing moves the nearest atoms: 5 Mo by 0.02 Å inwards on average; 5 Ge by 0.03 Å outwards on average. The As stays on the site, and as nearest neighbours has 5 Mo at 2.64 to 2.81 Å and 5 Ge at 2.73 to 3.11 Å. By the cell's stress and the host's bulk modulus, each atom of As would swell the crystal by 0.4 Å³, or 2% of a mean atom's volume. This state has no moments, and no run started with one on the solute.", "On Ge2 the As would change the volume by +0.4 Å³, and has 4 Ge at 2.56 to 2.75 Å and 4 Mo at 2.58 to 2.65 Å. On Mo it would change the volume by +11.5 Å³, ends 0.61 Å off the site, and has 7 Ge at 2.38 to 2.85 Å.", "No site between the atoms was calculated. Each cell was relaxed again after the As had been pushed 0.3 Å off its place, so that no symmetry could hold it. That lowered the cell's energy by 0.10 eV for the lone As on Mo, and the results above are for that form. A lower form may still have been missed. Zero-point motion and the entropy of vibrations are left out."]}, "run_times": {"this_property": ["Choice of a supercell: 4 s on 16 vCPUs (Intel Xeon).", "r²SCAN single point (12 atoms, 864 k-points): 14 s on 16 vCPUs (AMD EPYC).", "r²SCAN single point, 10 runs: from 12 s (12 atoms, 864 k-points) to 3.7 min (48 atoms, 6×6×6 k-mesh) on 16 vCPUs (AMD EPYC), summing to 14 min.", "r²SCAN relaxation in a fixed cell, 10 runs (48 atoms, 3×3×3 k-mesh): from 30 s (4 steps) to 75 s (7 steps) on 16 vCPUs (AMD EPYC), summing to 8.4 min.", "Together these used 6.2 vCPU-hours.", "Its runs, timed or not, include those on the perfect crystal, but not any shared ones behind its elements' energies and its competing phases."]}}